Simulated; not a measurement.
{"formula": "HgIn2S4", "space_group": "Fd-3m", "property": "relaxed structure and ground state", "method": {"name": "r²SCAN", "program": "ABINIT 10.8.3", "in_general": "The crystal is relaxed with density functional theory in ABINIT, a plane-wave PAW code, using r²SCAN, a meta-GGA functional, with spin. DFT starts from a learned potential's guess (PET-MAD or PET-OMat) where that lies near the starting structure, and from the starting structure too where the guess goes far. A few collinear magnetic orders are tried wherever a moment survives, and the relaxation keeps the starting symmetry unless such an order lowers it. All this is at 0 K, for perfectly ordered crystals, without zero-point energy, spin–orbit coupling, a Hubbard U or long-range dispersion forces. ABINIT's PAW files are the JTH set, which was made with PBE."}, "structure": {"origin_choice": 2, "cell": {"a": 10.951}, "sites": [["Hg", "8a", 0.125, 0.125, 0.125], ["In", "16d", 0.5, 0.5, 0.5], ["S", "32e", 0.2602, 0.2602, 0.2602]], "relaxed_in": "r²SCAN", "starting_structure": "a measured one from the Crystallography Open Database", "before_relaxation": {"space_group": "Fd-3m", "origin_choice": 2, "cell": {"a": 10.812}, "sites": [["Hg", "8a", 0.125, 0.125, 0.125], ["In", "16d", 0.5, 0.5, 0.5], ["S", "32e", 0.263, 0.263, 0.263]]}}, "values": {"volume_Å3_per_atom": 23.45, "density_g_per_cm3": 5.65, "formation_energy_eV_per_atom": -0.643, "band_gap_eV": 0.9, "least_direct_gap_eV": 1.15, "magnetic_order": "none"}, "measured": ["Measured at an unlisted temperature: a = 10.812 Å (Hahn and Klingler, Zeitschrift für anorganische und allgemeine Chemie, 1950; COD 9012324). The relaxed volume is 3.9% larger. In the measured cell, the relaxed fractional coordinates put every atom within 0.06 Å of its measured place."], "notes_on_the_results": {"notes": ["Relaxed HgIn₂S₄: space group Fd-3m, 14 atoms in the primitive cell, 23.45 Å³ per atom, 5.65 g/cm³", "Neighbours: Hg has 4 S at 2.56 Å [HgS₄ tetrahedron]. In has 6 S at 2.63 Å [InS₆ octahedron, angles 85 to 95°]. S has 1 Hg at 2.56 Å and 3 In at 2.63 Å. The shortest In–In distance is 3.87 Å.", "Formation energy: −0.643 eV per atom, from solid Hg (space group R-3m), fcc In (space group Fm-3m) and orthorhombic S₈ (space group Fddd).", "Magnetism: no moments survive from a start with parallel spins.", "Band gap (r²SCAN): 0.90 eV, indirect, from a point near k = (0.57, 0.57, 0) to Γ. The least direct gap is 1.15 eV, at Γ. Here k is in the reciprocal axes of the conventional cell."]}, "run_times": {"this_calculation": ["ABINIT, r²SCAN single point, 2 runs (14 atoms): 3.5 min (16 k-points, spin-polarised, light settings) and 3.6 min (4×4×4 k-mesh) on 16 vCPUs (Intel Xeon).", "The learned potential PET-OMat, finite-difference Hessian to precondition DFT's relaxation (14 atoms): 10 s on 4 vCPUs (AMD EPYC).", "ABINIT, r²SCAN relaxation (14 atoms, 3×3×3 k-mesh, 3 steps): 8.8 min on 16 vCPUs (Intel Xeon).", "ABINIT, r²SCAN single point with band energies (14 atoms, 4×4×4 k-mesh, bands at 42 k-points): 6.5 min on 16 vCPUs (Intel Xeon).", "Together these used 6.0 vCPU-hours."]}}